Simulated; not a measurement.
{"formula": "ZnMnSnO4", "space_group": "P4_122", "property": "magnetic ground state among collinear orders", "method": {"name": "r²SCAN+U (U = 1.7 eV on Mn)", "program": "dft", "known_error": "On oxides and halides with a U in our tests, it told rightly whether a magnet has a net moment or is an antiferromagnet in 158 of 184, missed measured ordered moments by 0.3 μB on average, and gave an order to 10 of 11 that really have none. Its competing phases and elements may have used any of our builds. Put on one zero, their energies agreed within 0.13 meV per atom in nine of ten, but about one magnetic run in fifty ended in another state."}, "notes": ["The moments are spins alone, and a site's is that within a sphere whose radius is about 0.4 of its atom's shortest bond.", "The values with spin–orbit coupling rest on a further run, with no atom moved and the spins started along c. All the others leave it out.", "In our tests on oxides of divalent Mn or Ni, the gap in r²SCAN with a U was mostly too narrow, by up to 1.8 eV."], "caution": "Some of these results are doubtful; see the notes after them.", "structure": {"cell": {"a": 6.223, "c": 8.7}, "sites": [["Zn", "4c", 0.2573, 0.2573, 0.375], ["Mn", "4a", 0, 0.2263, 0], ["Sn", "4b", 0.5, 0.2362, 0], ["O", "8d", 0.0098, 0.2628, 0.7494], ["O", "8d", 0.262, 0.4779, 0.9884]], "relaxed_in": "r²SCAN+U (U = 1.7 eV on Mn)", "starting_structure": "a calculated one from the Open Quantum Materials Database"}, "values": {"magnetic_order": "antiferromagnetic", "kind_of_order_is_decided_in_this_method": true, "net_moment_μB_per_formula_unit": 0.0, "site_moments_μB": {"Mn": [4.18, -4.18]}, "with_spin_orbit": {"sizes_of_spin_moments_μB": {"Mn": 4.18}}, "without_it_on_the_same_k_points": {"sizes_of_spin_moments_μB": {"Mn": 4.18}}, "list_of_orders": [{"order": "the ground state's order (spins opposed in all of the Mn–Mn pairs at 2.99 Å, none at 5.24 Å, none at 5.45 Å and all at 5.49 Å)", "energy_meV_per_magnetic_atom": -30}, {"order": "spins opposed in all of the Mn–Mn pairs at 2.99 Å, none at 5.24 Å, all at 5.45 Å and none at 5.49 Å", "energy_meV_per_magnetic_atom": -28}, {"order": "spins opposed in half of the Mn–Mn pairs at 2.99 Å, all at 5.24 Å, half at 5.45 Å and none at 5.49 Å", "energy_meV_per_magnetic_atom": -16.0}, {"order": "spins opposed in half of the Mn–Mn pairs at 2.99 Å, half at 5.24 Å, half at 5.45 Å and half at 5.49 Å", "energy_meV_per_magnetic_atom": -13.9}, {"order": "parallel spins", "energy_meV_per_magnetic_atom": 0}]}, "ground_state": {"method": "r²SCAN+U", "program": "dft", "energy_above_hull_meV_per_atom": 11}, "notes_on_the_results": {"notes": ["By their coarse meshes of k-points, the list's energies can be several meV off.", "The crystal lies 11 meV per atom above another structure of this formula, one from OQMD in space group P4_122 too but with its atoms arranged differently.", "Spins are opposed in all of the Mn–Mn pairs at 2.95 Å.", "This is the lowest state found from seven collinear starts. The list's distances and energies, per Mn, are from rougher runs with fewer k-points, on the structure relaxed from parallel spins. With the two compared states relaxed and with the full k-points, this state lies 34 meV per Mn below parallel spins. The list leaves out further states, from −13.8 up."]}}